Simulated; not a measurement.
{"formula": "HgBr2", "space_group": "P-3m1", "property": "Seebeck coefficient against doping and temperature", "of": {"carriers": "holes"}, "method": {"name": "Boltzmann equation at a constant relaxation time, on r²SCAN's bands with spin–orbit coupling and without rVV10", "program": "The DFT code and BoltzTraP2 26.3.1", "known_error": "In our only tests with gaps over 1 eV in r²SCAN, on three oxides and TiCoSb, whose gaps reach 2.2 eV, it fell short of all 14 measured coefficients, typically by a third."}, "notes": ["BoltzTraP2 interpolated the bands from 290 k-points that symmetry leaves distinct, and misses further points near the edges by about 1 meV.", "Each mass is that of one parabolic band with as many holes and the same conductivity or Seebeck coefficient.", "The values without an axis are for grains of all orientations side by side.", "While one sign of carrier conducts, the coefficient depends on how the relaxation time changes with energy, and not on its length. The second set of values has scattering in proportion to the density of states, which in doped crystals missed measurements by more, nearly always falling short, and sometimes had the wrong sign.", "Doping only moves the Fermi level in the static crystal's bands, which is crude at 10²¹ per cm³. Phonon drag and polarons are left out, and whether the crystal can be so doped or so heated isn't calculated.", "The remaining notes are on the crystal's structure and ground state.", "The gap of a halide in r²SCAN+rVV10 is typically 25 to 35% too narrow, by our tests.", "With spin–orbit coupling a gap in r²SCAN+rVV10 is usually too narrow, so it needn't be nearer the real one than the gap without."], "caution": "Some of these results are doubtful; see the notes after them.", "values": {"net_doping_per_cm3": [1e+18, 1e+19, 1e+20, 1e+21], "seebeck_coefficient_microvolt_per_K": {"300 K": [578, 387, 239, 144], "600 K": [787, 590, 396, 223], "900 K": [856, 658, 461, 270]}, "seebeck_coefficient_with_scattering_by_density_of_states_microvolt_per_K": {"300 K": [438, 244, 76, 5], "600 K": [605, 408, 216, 70], "900 K": [710, 512, 317, 147]}, "seebeck_coefficient_by_axis_microvolt_per_K": {"a": {"300 K": [566, 375, 225, 132], "600 K": [767, 569, 376, 205], "900 K": [839, 641, 444, 254]}, "c": {"300 K": [655, 464, 313, 184], "600 K": [849, 651, 454, 266], "900 K": [894, 696, 498, 301]}}, "conductivity_over_relaxation_time_1e18_per_ohm_m_s": {"300 K": [0.026, 0.26, 2.3, 18], "600 K": [0.016, 0.16, 1.6, 14], "900 K": [0.012, 0.12, 1.2, 12]}, "conductivity_over_relaxation_time_by_axis_1e18_per_ohm_m_s": {"a": {"300 K": [0.034, 0.33, 2.9, 21], "600 K": [0.018, 0.18, 1.8, 15], "900 K": [0.013, 0.13, 1.3, 12]}, "c": {"300 K": [0.01, 0.11, 1.1, 13], "600 K": [0.012, 0.12, 1.2, 12], "900 K": [0.012, 0.12, 1.2, 12]}}, "fermi_level_below_the_valence_band_top_eV": {"300 K": [-0.09, -0.03, 0.04, 0.12], "600 K": [-0.3, -0.18, -0.06, 0.08], "900 K": [-0.53, -0.36, -0.18, 0.01]}, "conductivity_mass_in_electron_masses": {"300 K": [1.1, 1.1, 1.2, 1.6], "600 K": [1.7, 1.8, 1.8, 2.0], "900 K": [2.3, 2.3, 2.3, 2.4]}, "seebeck_mass_in_electron_masses": {"300 K": [1.9, 2.0, 2.9, 5.8], "600 K": [4.9, 4.9, 5.1, 5.8], "900 K": [5.5, 5.5, 5.6, 5.7]}, "highest_power_factor_over_relaxation_time_1e10_W_per_m_K2_s": {"300 K": 37, "600 K": 70, "900 K": 85}, "doping_at_that_power_factor_per_cm3": {"300 K": 1e+21, "600 K": 1e+21, "900 K": 1e+21}, "seebeck_coefficient_at_that_power_factor_microvolt_per_K": {"300 K": 144, "600 K": 223, "900 K": 270}, "gap_of_these_bands_eV": 1.9}, "structure": {"cell": {"a": 4.036, "c": 6.243}, "sites": [["Hg", "1a", 0, 0, 0], ["Br", "2d", "1/3", "2/3", 0.2551]], "relaxed_in": "r²SCAN+rVV10", "starting_structure": "a calculated one from the Materials Project"}, "ground_state": {"method": "r²SCAN+rVV10", "program": "dft", "energy_above_hull_meV_per_atom": 19, "magnetic_order": "none"}, "notes_on_the_results": {"notes": ["The bands have a gap of 1.90 eV, against a gap of 2.02 eV without spin–orbit coupling.", "Within 0.3 eV of their top, the valence bands have maxima at A (one valley), at a point near k = (0.28, 0, 0.15) (6 valleys, 0.10 eV lower) and at A (one valley, 0.23 eV lower). Here k is in the reciprocal axes of the conventional cell. Valleys with a barrier of under 15 meV between them count as one.", "The highest power factor is sought among the dopings of 10¹⁷ to 10²¹ per cm³ that give the coefficient the carriers' own sign, and leave the Fermi level within 0.5 eV of the gap. At 300, 600 and 900 K it is still rising at one of those limits.", "The remaining notes are on the crystal's structure and ground state.", "The crystal's relaxation began in space group P3 with 9 atoms in the primitive cell, and ended within 0.03 Å of the higher symmetry of space group P-3m1.", "The crystal lies 19 meV per atom above another structure of this formula, a measured one (COD 1536375) in space group Cmc2_1."]}, "run_times": {"this_property": ["r²SCAN single point, 2 runs (3 atoms): 6 s (144 k-points) and 6 s (450 k-points) on 4 vCPUs (AMD EPYC).", "r²SCAN single point with band energies, 4 runs (3 atoms, 144 k-points): from 5 s (bands at 38 k-points) to 7 s (bands at 103 k-points) on 4 vCPUs (AMD EPYC), summing to 23 s.", "r²SCAN+SOC single point with band energies, 2 runs (3 atoms, 144 k-points): 10 s (bands at 83 k-points) and 11 s (bands at 54 k-points) on 4 vCPUs (Intel Xeon).", "r²SCAN+SOC single point with band energies (3 atoms, 144 k-points, bands at 193 k-points): 9 s on 16 vCPUs (Intel Xeon).", "BoltzTraP2, band interpolation and Boltzmann transport (3 atoms, 5 bands, 290 irreducible k-points): 4 s on 4 vCPUs (AMD EPYC).", "BoltzTraP2, band interpolation and search for valleys (3 atoms, 5 bands, 290 irreducible k-points): 2 s on 4 vCPUs (AMD EPYC).", "Together these used 6.5 vCPU-minutes."]}}